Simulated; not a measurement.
{"formula": "CoAl2Cl8", "space_group": "C2/c", "property": "Bader charges", "method": {"name": "r²SCAN+U+rVV10 (U = 2.3 eV on Co), with Bader's analysis of the density", "program": "our DFT code", "known_error": "In our tests on over 100 crystals, our DFT code's and VASP's mean charges of an element differed by 0.01 e in the median, and by about 0.3 e at most, in perchlorates, where our DFT code's match a calculation with all the electrons."}, "notes": ["Sites are numbered by element in the order of the structure's list, and are given only where an element's atoms differ by 0.05 e or more.", "A Bader charge is not an oxidation state: in a salt it's usually smaller, and in an alloy it also counts how the atoms share the space.", "Our own script averages the atoms' charges, and gives any maximum of the density on a bond between two like atoms of a non-metal or metalloid to those atoms.", "The remaining notes are on the crystal's structure and ground state.", "In our tests on five chlorides and bromides, the gap in r²SCAN with a U was up to 1.5 eV too narrow.", "r²SCAN+U+rVV10 can choose the wrong magnetic order, or give one to a crystal that really has none."], "caution": "The crystal's structure or ground state is in some doubt; see the notes after the results.", "values": {"mean_charges_e": {"Co": 1.28, "Al": 2.46, "Cl": -0.77}, "charges_of_unlike_sites_e": {"Cl1": -0.77, "Cl2": -0.77, "Cl3": -0.76, "Cl4": -0.81}, "mean_basin_volumes_Å3": {"Co": 10.6, "Al": 4.6, "Cl": 31.5}}, "structure": {"cell": {"a": 16.837, "b": 7.454, "c": 11.563, "beta": 131.39}, "sites": [["Co", "4e", 0, -0.0076, 0.25], ["Al", "8f", 0.089, 0.2528, 0.5347], ["Cl", "8f", 0.0698, 0.2318, 0.1895], ["Cl", "8f", 0.0863, 0.2475, 0.7197], ["Cl", "8f", 0.1556, 0.0084, 0.5254], ["Cl", "8f", 0.1667, 0.4863, 0.5554]], "relaxed_in": "r²SCAN+U+rVV10 (U = 2.3 eV on Co)", "starting_structure": "a calculated one from the Materials Project"}, "ground_state": {"method": "r²SCAN+U+rVV10", "program": "our DFT code", "energy_above_hull_meV_per_atom": 28, "magnetic_order": "antiferromagnetic", "kind_of_order_is_decided_in_this_method": false}, "notes_on_the_results": {"notes": ["The remaining notes are on the crystal's structure and ground state.", "The magnetic order is undecided, since the lowest states are too close to rank with confidence."]}, "run_times": {"this_property": ["Our DFT code, r²SCAN+U+rVV10 single point with Bader charges (22 atoms, 75 k-points, spin-polarised): 81 s on 16 vCPUs (AMD EPYC)."]}}